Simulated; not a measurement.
{"formula": "V3Cr3Ga2", "space_group": "R32", "property": "magnetocrystalline anisotropy and orbital moments", "method": {"name": "r²SCAN with spin–orbit coupling, in the projected form, by second variation, summed by tetrahedra, without the spins' canting", "program": "dft", "known_error": "On 20 ferromagnetic metals in our tests, given their measured structures and orders, it had the measured easy direction for 16 and the anisotropy constant within a factor of two for 10, but another order can reverse its sign. r²SCAN has no unique form for spins that can tilt. On 60 random magnets with small cells, in the DFT code but with smearing, older PAW data and coarser k-meshes, the spin–orbit part in its multicollinear form, which we trust less, differed from the projected form's by a median of 21%, and had the other sign for 6."}, "notes": ["The anisotropy is for 0 K, and includes the dipolar energy. We haven't tested the orbital moments against measurements.", "The remaining notes are on the crystal's structure and ground state.", "r²SCAN puts the magnetic metals Cr, Fe and Co too low in energy beside many of their compounds, so one that has been made can seem unstable, most of all where that element is among its competing phases.", "r²SCAN can give a metal moments that are too large, or that the real one lacks, and can choose the wrong order.", "r²SCAN's large moments on V made several metals' volumes over 5% too large in our tests."], "values": {"anisotropy_constant_MJ_per_m3": 0.26, "anisotropy_energy_meV_per_magnetic_atom": 0.031, "easy_axis": "c", "direction_is_clear_of_the_k_point_error": true, "spin_magnetisation_T": 0.16, "orbital_moments_μB": {"spins along c": {"V": -0.02, "Cr": -0.011}, "spins along a": {"V": -0.021, "Cr": -0.01}}}, "structure": {"cell": {"a": 6.796, "c": 8.357}, "sites": [["V", "9d", 0.7463, 0, 0], ["Cr", "9e", 0.2607, 0, 0.5], ["Ga", "6c", 0, 0, 0.2554]], "relaxed_in": "r²SCAN", "starting_structure": "a calculated one from the Open Quantum Materials Database"}, "ground_state": {"method": "r²SCAN", "program": "dft", "energy_above_hull_meV_per_atom": 42, "magnetic_order": "ferrimagnetic"}, "notes_on_the_results": {"notes": ["In the calculated order, spins are opposed in all of the Cr–V pairs at 2.41 Å and in all at 2.89 Å. The real crystal's pattern can be another.", "Spin–orbit coupling is added to the collinear state by second variation. In r²SCAN the spin moments within atomic spheres are V −1.74, Cr 2.47, Ga −0.05 μB. The magnetic atoms are taken to be those of V and Cr.", "The easy axis is c. Spins at right angles to it, along a, cost 0.0307 meV per magnetic atom more, so K = 0.265 MJ/m³, to within about 0.027 from the k-points and how they are summed.", "In meV per magnetic atom, the energy along a less that along c is made of +0.0125 from spin–orbit coupling in second variation with smearing, +0.0008 from removing the smearing and +0.0174 from the dipolar fields between the atoms (without a sample's shape). Half the change in each element's spin–orbit energy is V −0.0079, Cr +0.0202, Ga +0.0001. That splits what two elements cause together equally between them, and would add up to the first part if second order were exact.", "Orbital moments are means over a site's atoms, projected on orthogonalised (Löwdin) atomic orbitals, in second variation, and positive where parallel to the atom's spin.", "The anisotropy field 2|K|/M would be 4.1 T and the hardness 3.54, but no field, magnetic hardness or energy product is given as a value where μ₀M is under 0.2 T.", "The dipolar part is summed over the spin density of the run without spin–orbit coupling. It leaves out each atom's field on itself, taking an atom to be all the points that lie nearest to it. With touching spheres as the atoms, it would be +0.0171 meV per magnetic atom, in place of +0.0174.", "In its projected form, r²SCAN sees the spin density only along the direction that is being tested, so a tilt of the spins away from that direction has no exchange field. Symmetry lets the spins cant when they lie along some of these directions. The projected form leaves out the energy of that canting, which can exceed the whole anisotropy, and reverse its sign.", "The finest k-mesh has 4,000 points. The directions' energies are summed on it by tetrahedra, which have no smearing but converge more slowly with the k-mesh. The density, the spin and orbital moments and the elements' shares have a Gaussian smearing of 0.1 eV. The PAW data and the cutoff, of 528 eV, are the defaults of the DFT code."]}, "run_times": {"this_property": ["r²SCAN single point (8 atoms, 500 k-points, spin-polarised): 40 s on 4 vCPUs (Intel Xeon).", "NumPy and SciPy, dipolar sum over the spin density: 5 s on 4 vCPUs (Intel Xeon).", "r²SCAN single point with force-theorem magnetic anisotropy, continued from the converged state (8 atoms, 500 k-points, 4,000-point k-mesh for the non-self-consistent bands, spin-polarised): 6.3 min on 4 vCPUs (Intel Xeon).", "Together these used 28 vCPU-minutes."]}}